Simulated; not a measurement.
{"material": "amorphous SiO₂/largely crystalline HfO₂ with an oxide layer of 75% Ge and 25% Al", "family": "dipole layers between amorphous silica and largely crystalline hafnia", "design": {"dopant": "Ge", "codopant": "Al", "share": 25}, "added_cations_1e14_per_cm2": {"Al": 1.81, "Ge": 5.44}, "method": "Learned potentials made this structure. NEP89 quenched the two films, and PET-MAD relaxed them, and then, with every mass set to 25 u, melted the middle of the stack at 5000 K, held it at 3200 K for 4.5 ps, cooled it to 1400 K in 9 ps and then to 100 K, and relaxed it. r²SCAN at 500 eV (PAW, Γ point, dipole correction) then relaxed it for up to 12 steps, towards 0.12 eV/Å. Atoms tagged 0 stayed where the potentials put them, and those tagged 2 moved as one body. The undoped stacks' and crystalline oxides' values were calculated beforehand in the DFT code, with the same PAW files. A threshold shift is the vacuum step of a blank, which is the same stack with a layer of HfO₂, less this stack's.", "check_against_measurements": "This method missed its check: for six elements, differences between mean shifts were 0.32 V off, where 0.25 was allowed and predicting no change gives 0.44. That supports a large change's direction, and not its size. The other quantities are unchecked. Measured with Al alone, in other stacks: +40 mV for each 10¹⁴/cm² (Suarez-Segovia et al., IEEE Electron Device Letters), and +0.12 V for 0.56 nm of its oxide (Zheng et al., IEEE Transactions on Electron Devices, 2022). No measured shift was compared for Ge.", "limits": "There is no silicon channel, gate metal or fixed charge, and the layer was put at the interface by hand. The potentials have no explicit long-range electrostatics. PET-MAD's energies favour large dipoles more than r²SCAN's do, so it probably exaggerates differences between layers. The slab's free faces can set its gap. The melt's height is fixed by an assumed volume for each oxide, which the added thickness mostly repeats.", "note": "This is one small glass. Its step scatters from glass to glass by 0.6 to 1.2 V, depending on the layer, so only the mean of many is a prediction. A state's shares are as the DFT code divides it among the atoms, and another division would give other shares.", "zero_of_the_shifts": "The blank only adds HfO₂ to HfO₂, which should shift nothing, yet its vacuum step lies 0.26 ± 0.05 V from that of the stack with no layer, for an unknown cause. So the zero of these shifts is unsure by about that much, and those from the blank were mostly more negative than the measured ones.", "threshold_shift_of_all_cells_V": {"mean": 0.017, "standard_error": 0.077, "cells": 126, "mean_from_the_stack_with_no_layer": 0.277}, "r2SCAN": {"vacuum_step_hafnia_less_silica_eV": -1.615, "slab_gap_eV": 3.539, "highest_filled_state_shares": {"O": 0.95, "Si": 0.02, "Hf": 0.02, "Ge": 0.0, "Al": 0.01}, "lowest_empty_state_shares": {"O": 0.58, "Si": 0.02, "Hf": 0.04, "Ge": 0.35, "Al": 0.01}, "threshold_shift_V": 0.066, "largest_force_left_eV_per_angstrom": 0.102, "dopants": {"Al": {"effective_coordination_number": 3.66, "oxygen_bond_angstrom": 1.76, "share_of_its_oxygens_on_Si": 0.38, "share_of_its_oxygens_on_Hf": 0.38}, "Ge": {"effective_coordination_number": 3.88, "oxygen_bond_angstrom": 1.753, "share_of_its_oxygens_on_Si": 0.25, "share_of_its_oxygens_on_Hf": 0.5}}, "Si_O_Si_bridges": 40, "oxygens_on_one_Si": 16, "O_O_bonds": 0}, "structure_from_the_learned_potentials": {"cell_angstrom": [10.5, 10.5, 29.0], "elements": "O O Si O O O O O O O Si O O O Si Si O O Si Si O O Si Si O O Si O Si Si O Si Si Si Si Si O Si Si O Si O Si O O O O O Si O O O O O O Si O O O O O O O Si O O Si O O O O O Hf O O Hf O O O O O Hf Hf Hf O Hf O O O O Hf O O O Hf O O Hf Hf O O O O O O O Hf O O O Hf Hf Hf O O O O O O O O Hf O O O Hf Hf Hf O Hf O Hf O O Hf O O O O Hf Hf Hf O O O O Ge O O Ge O O O O Ge O O Al Ge O O O Al Ge O O Ge", "tags": "01011101001011010000100101111100011100000000010100001111011111011111100021121221221111222221221111221121121221112112212122112112122221121122122111111111111111111111111", "positions_angstrom": [[8.918, 8.432, 8.372], [0.78, 7.024, 13.514], [9.775, 1.052, 7.139], [8.232, 10.371, 10.01], [9.159, 8.043, 11.026], [6.007, 0.358, 11.167], [4.837, 8.443, 7.97], [8.75, 7.018, 13.582], [6.283, 1.078, 8.586], [0.777, 1.049, 6.551], [6.214, 9.298, 11.631], [5.702, 6.305, 5.542], [0.95, 10.222, 10.601], [4.957, 6.505, 9.963], [7.134, 6.383, 6.414], [8.911, 8.367, 12.639], [3.78, 4.45, 5.287], [2.109, 9.531, 5.427], [1.842, 8.138, 6.268], [5.511, 2.351, 7.941], [4.826, 8.939, 12.404], [2.535, 3.349, 7.241], [4.111, 5.93, 5.938], [8.173, 3.886, 10.447], [6.579, 3.515, 7.718], [2.054, 7.741, 11.351], [0.687, 1.157, 9.84], [4.366, 4.434, 11.327], [7.939, 8.499, 16.384], [8.287, 8.753, 9.846], [4.159, 5.885, 7.562], [8.142, 3.76, 7.44], [2.794, 3.078, 8.81], [1.279, 2.92, 14.458], [1.799, 6.515, 12.415], [0.625, 3.968, 10.834], [8.94, 2.442, 6.839], [2.239, 0.499, 6.125], [9.228, 8.556, 6.782], [8.087, 7.658, 6.012], [5.133, 6.892, 8.405], [8.111, 5.044, 6.415], [3.501, 2.99, 5.976], [4.367, 2.756, 9.01], [4.866, 2.257, 6.466], [0.422, 2.329, 10.945], [2.849, 6.98, 5.619], [6.941, 4.862, 10.723], [3.508, 9.333, 8.3], [3.264, 0.193, 7.406], [6.653, 6.576, 7.957], [2.259, 8.384, 7.837], [6.693, 8.449, 10.276], [1.281, 5.171, 11.695], [0.521, 1.556, 14.079], [2.221, 9.335, 11.111], [0.204, 7.961, 6.325], [1.774, 4.085, 9.608], [7.633, 2.362, 10.602], [5.918, 6.284, 12.554], [4.37, 0.649, 14.408], [2.287, 3.169, 13.163], [8.663, 4.085, 8.951], [7.044, 0.962, 10.064], [3.356, 9.544, 9.931], [9.544, 4.334, 11.183], [5.552, 5.556, 11.149], [2.07, 1.629, 9.157], [3.139, 5.97, 13.208], [9.102, 10.183, 6.53], [2.8, 1.732, 5.194], [9.939, 0.973, 8.759], [10.353, 8.018, 23.379], [5.107, 0.157, 20.182], [8.536, 2.376, 16.726], [6.852, 2.77, 23.382], [1.504, 5.19, 20.179], [1.606, 4.064, 23.754], [3.353, 1.295, 21.992], [5.092, 8.241, 19.588], [10.351, 9.27, 21.796], [3.353, 2.769, 23.38], [8.913, 0.904, 18.027], [0.316, 8.487, 19.94], [8.765, 7.798, 19.822], [8.529, 6.429, 18.322], [8.603, 1.624, 23.806], [3.353, 6.546, 21.994], [6.854, 6.545, 21.994], [8.601, 9.313, 23.754], [8.603, 5.433, 22.281], [5.598, 2.824, 18.898], [10.354, 6.548, 21.99], [1.602, 1.622, 23.804], [2.299, 2.337, 17.72], [2.385, 9.934, 12.749], [10.079, 5.254, 18.049], [10.327, 4.069, 19.633], [3.353, 8.019, 23.381], [5.102, 1.623, 23.805], [1.549, 10.12, 20.125], [0.554, 0.786, 17.489], [10.352, 1.296, 21.993], [2.199, 2.675, 15.799], [6.913, 5.125, 18.036], [5.103, 6.873, 23.806], [6.846, 6.401, 14.29], [6.852, 9.268, 21.797], [10.352, 4.02, 21.799], [1.008, 2.656, 19.101], [6.983, 9.088, 19.609], [10.49, 6.178, 15.095], [6.854, 8.018, 23.381], [2.683, 9.026, 17.506], [1.522, 6.742, 16.116], [5.099, 4.064, 23.754], [8.599, 4.065, 23.756], [8.992, 7.167, 16.353], [6.853, 1.296, 21.994], [6.884, 8.193, 15.224], [8.605, 6.872, 23.806], [5.103, 0.183, 22.281], [2.189, 7.623, 19.756], [8.584, 2.731, 19.364], [3.352, 4.019, 21.796], [5.103, 4.809, 17.117], [6.992, 3.928, 19.75], [1.602, 0.183, 22.279], [5.72, 2.921, 16.159], [5.102, 5.433, 22.282], [5.102, 9.313, 23.754], [8.601, 0.184, 22.281], [6.852, 4.018, 21.798], [5.096, 5.271, 20.126], [3.405, 9.292, 19.524], [1.601, 9.314, 23.752], [8.625, 10.444, 19.911], [8.542, 5.245, 20.166], [3.353, 9.268, 21.797], [10.353, 2.769, 23.382], [3.285, 5.799, 19.435], [1.602, 5.434, 22.282], [1.602, 6.873, 23.806], [6.729, 0.268, 18.183], [4.875, 3.558, 13.762], [3.788, 8.37, 14.994], [5.332, 1.153, 18.735], [5.366, 5.714, 15.485], [7.227, 8.076, 17.827], [1.058, 9.67, 16.987], [3.906, 6.502, 17.59], [0.034, 8.702, 18.026], [3.331, 4.075, 18.101], [9.955, 9.466, 13.116], [5.328, 2.086, 14.526], [3.684, 0.88, 18.179], [0.376, 4.253, 14.722], [0.718, 10.359, 13.827], [3.91, 9.543, 13.771], [8.639, 9.939, 16.599], [1.197, 9.556, 15.295], [7.898, 4.71, 14.999], [3.031, 7.58, 16.387], [3.572, 4.302, 12.873], [7.419, 9.072, 12.676], [7.062, 1.923, 14.256], [7.574, 3.085, 15.511]]}, "structure_after_r2SCAN": {"cell_angstrom": [10.5, 10.5, 29.0], "elements": "O O Si O O O O O O O Si O O O Si Si O O Si Si O O Si Si O O Si O Si Si O Si Si Si Si Si O Si Si O Si O Si O O O O O Si O O O O O O Si O O O O O O O Si O O Si O O O O O Hf O O Hf O O O O O Hf Hf Hf O Hf O O O O Hf O O O Hf O O Hf Hf O O O O O O O Hf O O O Hf Hf Hf O O O O O O O O Hf O O O Hf Hf Hf O Hf O Hf O O Hf O O O O Hf Hf Hf O O O O Ge O O Ge O O O O Ge O O Al Ge O O O Al Ge O O Ge", "tags": "01011101001011010000100101111100011100000000010100001111011111011111100021121221221111222221221111221121121221112112212122112112122221121122122111111111111111111111111", "positions_angstrom": [[8.918, 8.432, 8.372], [0.762, 7.148, 13.443], [9.775, 1.052, 7.139], [8.219, 10.393, 10.0], [9.158, 8.068, 10.971], [5.987, 0.39, 11.147], [4.837, 8.443, 7.97], [8.769, 7.127, 13.525], [6.283, 1.078, 8.586], [0.777, 1.049, 6.551], [6.191, 9.324, 11.566], [5.702, 6.305, 5.542], [0.946, 10.257, 10.568], [4.942, 6.502, 9.957], [7.134, 6.383, 6.414], [8.917, 8.45, 12.555], [3.78, 4.45, 5.287], [2.109, 9.531, 5.427], [1.842, 8.138, 6.268], [5.511, 2.351, 7.941], [4.809, 8.966, 12.342], [2.535, 3.349, 7.241], [4.111, 5.93, 5.938], [8.182, 3.898, 10.453], [6.579, 3.515, 7.718], [2.079, 7.842, 11.304], [0.683, 1.188, 9.816], [4.449, 4.39, 11.344], [7.88, 8.731, 16.23], [8.269, 8.78, 9.814], [4.159, 5.885, 7.562], [8.142, 3.76, 7.44], [2.794, 3.078, 8.81], [1.169, 3.034, 14.255], [1.76, 6.621, 12.337], [0.636, 3.998, 10.852], [8.94, 2.442, 6.839], [2.239, 0.499, 6.125], [9.228, 8.556, 6.782], [8.087, 7.658, 6.012], [5.133, 6.892, 8.405], [8.111, 5.044, 6.415], [3.501, 2.99, 5.976], [4.367, 2.756, 9.01], [4.866, 2.257, 6.466], [0.397, 2.356, 10.902], [2.849, 6.98, 5.619], [6.969, 4.899, 10.721], [3.508, 9.333, 8.3], [3.264, 0.193, 7.406], [6.653, 6.576, 7.957], [2.259, 8.384, 7.837], [6.673, 8.473, 10.22], [1.184, 5.358, 11.549], [0.426, 1.664, 13.896], [2.242, 9.42, 11.067], [0.204, 7.961, 6.325], [1.818, 4.083, 9.647], [7.613, 2.385, 10.602], [5.909, 6.359, 12.503], [4.491, 0.689, 14.356], [2.102, 3.302, 12.889], [8.663, 4.085, 8.951], [7.036, 0.988, 10.058], [3.386, 9.611, 9.91], [9.54, 4.32, 11.214], [5.573, 5.573, 11.132], [2.069, 1.634, 9.134], [3.087, 6.029, 13.11], [9.102, 10.183, 6.53], [2.8, 1.732, 5.194], [9.939, 0.973, 8.759], [10.296, 8.197, 23.17], [5.058, 0.368, 19.967], [8.644, 2.532, 16.453], [6.795, 2.95, 23.172], [1.417, 5.332, 19.965], [1.548, 4.243, 23.544], [3.295, 1.474, 21.783], [5.053, 8.444, 19.397], [10.294, 9.449, 21.586], [3.295, 2.948, 23.17], [8.936, 1.14, 17.862], [0.27, 8.632, 19.749], [8.7, 7.995, 19.651], [8.428, 6.644, 18.144], [8.546, 1.804, 23.597], [3.295, 6.725, 21.785], [6.796, 6.724, 21.784], [8.544, 9.493, 23.544], [8.546, 5.612, 22.072], [5.511, 3.025, 18.69], [10.296, 6.727, 21.781], [1.544, 1.802, 23.595], [2.184, 2.456, 17.483], [2.416, 10.067, 12.669], [9.98, 5.476, 17.83], [10.229, 4.28, 19.4], [3.296, 8.198, 23.172], [5.045, 1.802, 23.596], [1.494, 10.274, 19.917], [0.559, 0.887, 17.284], [10.295, 1.476, 21.784], [2.126, 2.793, 15.567], [6.844, 5.313, 17.851], [5.046, 7.052, 23.596], [6.833, 6.614, 14.212], [6.794, 9.448, 21.588], [10.294, 4.199, 21.59], [0.771, 2.817, 18.749], [6.924, 9.327, 19.41], [10.386, 6.288, 14.975], [6.797, 8.197, 23.171], [2.649, 9.141, 17.326], [1.425, 6.866, 16.008], [5.041, 4.243, 23.545], [8.542, 4.244, 23.546], [8.891, 7.372, 16.187], [6.796, 1.475, 21.784], [6.812, 8.445, 15.076], [8.548, 7.052, 23.597], [5.045, 0.362, 22.071], [2.149, 7.768, 19.565], [8.48, 2.932, 19.127], [3.295, 4.198, 21.586], [5.051, 4.902, 16.957], [6.906, 4.124, 19.549], [1.544, 0.362, 22.069], [5.84, 3.017, 16.039], [5.045, 5.612, 22.072], [5.044, 9.492, 23.545], [8.544, 0.363, 22.071], [6.795, 4.197, 21.588], [5.034, 5.426, 19.916], [3.358, 9.45, 19.32], [1.543, 9.493, 23.542], [8.581, 10.657, 19.731], [8.467, 5.436, 19.965], [3.295, 9.447, 21.587], [10.295, 2.948, 23.172], [3.204, 5.908, 19.231], [1.544, 5.613, 22.072], [1.544, 7.052, 23.596], [6.699, 0.498, 17.987], [4.548, 3.644, 13.963], [3.771, 8.423, 14.872], [5.27, 1.348, 18.503], [5.401, 5.853, 15.377], [7.151, 8.292, 17.656], [1.025, 9.764, 16.796], [3.842, 6.596, 17.412], [-0.002, 8.814, 17.84], [3.236, 4.173, 17.916], [9.931, 9.578, 13.004], [5.35, 2.197, 14.434], [3.622, 1.053, 17.954], [0.292, 4.369, 14.551], [0.701, 10.48, 13.667], [3.92, 9.629, 13.694], [8.618, 10.14, 16.466], [1.216, 9.683, 15.113], [7.945, 4.927, 14.881], [2.954, 7.67, 16.238], [3.489, 4.364, 12.792], [7.405, 9.103, 12.598], [7.054, 2.227, 13.971], [7.624, 3.279, 15.31]]}, "run_times": ["melt and quench of 2 cells with the learned potential PET-MAD, 64 runs (167 atoms): 1,915 to 5,042 s each on 4 vCPUs (AMD EPYC, Intel Xeon).", "r²SCAN relaxation, 128 runs (167 atoms): 102 to 1,306 s each on 16 vCPUs (AMD EPYC, Intel Xeon).", "HSE06 single point, 4 runs (167 atoms): 376 to 426 s each on 16 vCPUs (AMD EPYC)."]}